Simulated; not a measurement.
{"formula": "FePd5Cu6", "space_group": "Immm", "property": "orbital make-up of the electronic states", "method": {"name": "r²SCAN, with Löwdin's projections of the states", "program": "our DFT code", "known_error": "In our tests on 61 crystals, our DFT code and VASP agreed within 0.05 eV on a centre and 1 point on a share nine times in ten, but another choice of orbitals often changes a share by 10 to 60% of itself, and typically moves a centre by 0.1 eV, or by 0.3 for an early metal's d and 0.7 for a metal's p."}, "notes": ["Our DFT code projects the states on free atoms' orbitals, made orthogonal by Löwdin's method, and our own script averages over energy, so counts and shares are approximate.", "A shell's centre is the mean energy of the middle 80% of its filled states, over all its element's atoms, and its marks are the means around their 10% and 90% points. Its count includes its share of the bonds, so a formally empty shell has one too.", "Energies are from the Fermi level, and states are counted down to −12 eV. A shell may have gaps between its marks, so its centre is a mean and needn't be a level. Weight in a distant band can pull a mark far out, and the centre too.", "Densities of states are of both spins, and are converged to about 5%, except beside narrow peaks and in dips. Those at the Fermi level are averaged over about 0.1 eV, so beside a steep edge they take in its tail.", "The rest of the states lies in shells that aren't named, such as most elements' outer s, or in no orbital, as between the atoms. Most metals' empty p shells aren't projected on, so their neighbours' counts and shares take in part of that weight.", "The remaining notes are on the crystal's structure and ground state.", "r²SCAN puts the magnetic metals Cr, Fe and Co too low in energy beside many of their compounds, so one that has been made can seem unstable, most of all where that element is among its competing phases.", "r²SCAN can give a metal moments that are too large, or that the real one lacks, and can choose the wrong order."], "structure": {"cell": {"a": 3.84, "b": 7.092, "c": 11.554}, "sites": [["Fe", "2a", 0, 0, 0], ["Pd", "2d", 0.5, 0, 0.5], ["Pd", "4i", 0, 0, 0.3293], ["Pd", "4j", 0.5, 0, 0.1555], ["Cu", "4h", 0, 0.2428, 0.5], ["Cu", "8l", 0, 0.252, 0.1664]], "relaxed_in": "r²SCAN", "starting_structure": "a calculated one from the Alexandria database"}, "values": {"filled_shells": {"Fe 3d": {"electrons_per_atom": 6.4, "centre_eV": -3.98, "lower_mark_eV": -5.5, "upper_mark_eV": -1.2}, "Pd 4d": {"electrons_per_atom": 9.5, "centre_eV": -2.88, "lower_mark_eV": -4.9, "upper_mark_eV": -0.9}, "Cu 3d": {"electrons_per_atom": 9.8, "centre_eV": -2.5, "lower_mark_eV": -4.2, "upper_mark_eV": -1.2}}, "states_at_the_fermi_level_per_eV_per_atom": 0.5, "mean_states_per_eV_per_atom_in_ranges_from_the_fermi_level": {"−1.5 to 0 eV": 1.35, "−0.3 to 0 eV": 0.48, "0 to 0.3 eV": 0.55, "0 to 1.5 eV": 0.43}, "shares_at_the_fermi_level_percent": {"Pd 4d": 26, "Fe 3d": 24, "Cu 3d": 18, "the rest": 32}, "states_at_the_fermi_level_per_eV_per_atom_of_its_element": {"Fe 3d": 1.46, "Pd 4d": 0.31, "Cu 3d": 0.19}}, "ground_state": {"method": "r²SCAN", "program": "our DFT code", "energy_above_hull_meV_per_atom": 62, "magnetic_order": "ferromagnetic"}, "notes_on_the_results": {"notes": ["Within 1.5 eV of the Fermi level the density of states, per eV and atom and averaged over about 0.1 eV, is highest (2.44) at the lower end of that range. Within 1.5 eV of the Fermi level it is lowest (0.25) at the upper end of that range."]}, "run_times": {"this_property": ["Our DFT code, r²SCAN single point with density of states (12 atoms, 11×11×11 k-mesh, 19×19×19 k-mesh for the density of states, spin-polarised): 9.4 min on 16 vCPUs (AMD EPYC)."]}}